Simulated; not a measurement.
{"formula": "Ba2FeTaO6", "space_group": "Fm-3m", "property": "surface energy and band edges", "of": {"face": "(1 1 1)", "termination": "half a plane of Fe, with BaO3 at 1.19 Å beneath it as cut"}, "method": {"name": "r²SCAN+U (U = 2.5 eV on Fe) on a slab, with HSE06 for the band edges that are marked so", "program": "dft", "known_error": "Magnets with a gap are untested, and on ten faces of other crystals ionisation energies were on average 0.8 eV too low in r²SCAN and 0.4 eV off in HSE06, and up to 1.7 and 1.1 too low. No slab in those tests had a U."}, "notes": ["The slab was started in the crystal's magnetic order, and no other was tried at the face.", "The band edges are the crystal's own, and leave out the face's states in the gap.", "The moments are sizes, for each element's outermost atoms, however deep those lie. Each is within a sphere whose radius is about 0.4 of its atom's shortest bond, so a change in that bond at the face changes the value by that alone.", "The cut leaves half of one plane on each side, and a face that ends in a whole plane can have very different values.", "The cut breaks 21.0 Ba–O (2.87 Å) and 10.5 Fe–O (2.06 Å) bonds per nm², for the two new faces together.", "With a U, the d or f electrons at a face may have several states, and no other was sought.", "The slab is bare and stoichiometric. A learned potential (PET-OMat) chose its cut and starting positions, from which r²SCAN+U relaxed it, with its middle held. A reconstruction may have been missed.", "The values leave out spin–orbit coupling.", "The remaining notes are on the crystal's structure and ground state.", "In our tests on oxides, the gap in r²SCAN with a U missed measured ones by 0.5 eV on average, and was about as often too wide as too narrow.", "r²SCAN+U can choose the wrong magnetic order, or give one to a crystal that really has none."], "structure": {"cell": {"a": 8.119}, "sites": [["Ba", "8c", 0.25, 0.25, 0.25], ["Fe", "4a", 0, 0, 0], ["Ta", "4b", 0.5, 0.5, 0.5], ["O", "24e", 0.2538, 0, 0]], "relaxed_in": "r²SCAN+U (U = 2.5 eV on Fe)", "starting_structure": "a calculated one from the Materials Project", "slab": {"atoms": 120, "thickness_A": 28.1, "surface_cell": {"a": 5.74, "b": 9.94, "gamma": 90.0}}}, "values": {"surface_energy_J_per_m2": 1.36, "ionisation_energy_eV": 4.32, "electron_affinity_eV": 1.8, "ionisation_energy_hse06_eV": 4.93, "electron_affinity_hse06_eV": 1.49, "gap_at_face_eV": 1.44, "filled_surface_states_above_valence_top_eV": 0.28, "empty_surface_states_below_conduction_bottom_eV": 0.8, "tensile_surface_stress_averaged_over_directions_N_per_m": -1.7, "outer_atoms_move_out_from_slab_middle_A": {"Fe": -0.48}, "moment_within_spheres_of_topmost_atoms_μB": {"Fe": 3.46}, "their_moment_within_spheres_in_the_crystal_μB": {"Fe": 4.05}}, "ground_state": {"method": "r²SCAN+U", "program": "dft", "energy_above_hull_meV_per_atom": 0, "magnetic_order": "antiferromagnetic"}, "run_times": {"this_property": ["The learned potential PET-OMat, first guess at the structure, which DFT may not use (20 atoms): 10 s on 4 vCPUs (AMD EPYC).", "The learned potential PET-OMat, screening and relaxations of candidate slabs, 4 runs: from 74 s (at most 96 atoms, 1 face) to 5.3 min (at most 200 atoms, 3 faces) on 16 vCPUs, summing to 9.5 min.", "r²SCAN+U single point, 14 runs (spin-polarised): from 25 s (60 atoms, 6 k-points, cell with vacuum) to 3.0 min (120 atoms, 12 k-points, cell with vacuum) on 16 vCPUs (AMD EPYC), summing to 19 min.", "r²SCAN+U single point, 2 runs (20 atoms, spin-polarised): 28 s (81 k-points) and 33 s (48 k-points) on 4 vCPUs (AMD EPYC).", "r²SCAN+U relaxation in a fixed cell, 8 runs (spin-polarised, cell with vacuum): from 50 s (60 atoms, 6 k-points, 7 steps) to 3.0 min (120 atoms, 4 k-points, 7 steps) on 16 vCPUs (AMD EPYC), summing to 14 min.", "r²SCAN+U single point with band energies, 4 runs (spin-polarised, cell with vacuum): from 3.1 min (100 atoms, 8 k-points, bands at 18 k-points) to 5.8 min (120 atoms, 12 k-points, bands at 18 k-points) on 16 vCPUs (AMD EPYC), summing to 18 min.", "r²SCAN+U single point with band energies (20 atoms, 32 k-points, bands at 1 k-point, spin-polarised): 14 s on 4 vCPUs (AMD EPYC).", "HSE06 single point (20 atoms, 32 k-points, spin-polarised): 31 s on 16 vCPUs (AMD EPYC).", "HSE06 single point, 4 runs (spin-polarised, cell with vacuum): from 4.2 min (60 atoms, 6 k-points) to 15 min (80 atoms, 6 k-points) on 16 vCPUs (AMD EPYC), summing to 30 min.", "Together these used 25 vCPU-hours.", "These runs were for 4 cuts of its faces together."]}}